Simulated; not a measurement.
{"series": "Ar through sheets with a six-atom hole (one ring) whose 6 rim atoms each carry one H", "what_changes": "the sheet", "about": "These values are gathered from the members' own records, and the series may have further members that aren't given here. A pair of members is compared in the methods that have both. The methods disagree on it if two put it in opposite orders, each by more than any stated margin, and it's otherwise too close to tell if one is within that margin. Signs are counted likewise. A percentage is null where the mean size is within the margin. Agreement between methods doesn't show that they're right.", "quantities": [{"quantity": "the highest saddle on the lowest way through that was found, over the free gas and the empty sheet (negative where it's no barrier to a molecule that comes from the gas), in eV", "methods_and_checks": ["Plane-wave PAW DFT in VASP 6.6.1, on a neutral, free-standing sheet. r²SCAN+rVV10 (in TaS₂ and NbS₂, rev-vdW-DF2) relaxed the minima and paths, which the learned potential PET-MAD-S 1.6 proposed, and the other functionals are single points at its structures. Energies are static, with no zero-point terms. This kind missed four of its five marks against measurements, in r²SCAN+rVV10, one of them only for want of two rates. The barriers out of bilayer silica's cage for Ar, Kr and Xe are 1% under, 11% over and 22% over those that we infer from release temperatures on Ru (Zhong et al., Adv. Funct. Mater. 29, 1806583), so their rise from Ar to Xe is 57% too steep. Ten wells on graphene are 19% deeper in all than values scaled from graphite's, and neon's twice as deep. Three wells' heights are within 4%. Of twelve measured limits on rates through perfect sheets, ten are met, and for two we have no rate. We found no measured barrier for a known vacancy, boundary or hole, so those are unchecked. The search can miss a lower path or minimum. Eight random cases were searched again, harder and from another seed: seven gave the same within 2 meV, and one a top 16% higher. In cells 1.8 times as large, three cases on graphene and h-BN had tops and wells within 7%. The other functionals are at the main one's lattice constant, so part of their spread is strain. In graphene and h-BN, RPBE gains about 0.8 eV for each Å by which the sheet's bonds lengthen in all, which can be most of a low barrier, and rev-vdW-DF2 a third of that. On the chalcogenides that turns the relaxations' noise into up to 0.01 eV, or all of helium's well. "], "members": [{"member": "graphene", "r²SCAN+rVV10": 2.18, "HSE06+D3(BJ)": 2.3, "rev-vdW-DF2": 2.09, "RPBE+D3(0)": 2.04}, {"member": "monolayer h-BN", "note": "At the top the sheet's bonds are 0.48 Å longer in all than when it is empty. By a fit across our cases, that alone lowers RPBE+D3(0)'s value by about 0.4 eV, as the sheet isn't at its own lattice constant, so the spread here isn't that of the fully relaxed methods.", "r²SCAN+rVV10": 1.65, "HSE06+D3(BJ)": 1.79, "rev-vdW-DF2": 1.55, "RPBE+D3(0)": 1.45}], "agreement": {"margin": 0.05, "all methods": {"on_each_member's_sign": {"agree": 2, "disagree": 0}, "on_each_pair's_order": {"agree": 1, "disagree": 0}}, "HSE06+D3(BJ) against r²SCAN+rVV10": {"on_each_member's_sign": {"agree": 2, "disagree": 0}, "on_each_pair's_order": {"agree": 1, "disagree": 0}, "mean_difference": 0.13, "mean_absolute_difference_as_percent_of_the_mean_size": 6.8, "mean_absolute_difference_in_changes_between_members_as_percent_of_their_mean_size": 3.8}, "rev-vdW-DF2 against r²SCAN+rVV10": {"on_each_member's_sign": {"agree": 2, "disagree": 0}, "on_each_pair's_order": {"agree": 1, "disagree": 0}, "mean_difference": -0.095, "mean_absolute_difference_as_percent_of_the_mean_size": 5.0, "mean_absolute_difference_in_changes_between_members_as_percent_of_their_mean_size": 1.9}, "RPBE+D3(0) against r²SCAN+rVV10": {"on_each_member's_sign": {"agree": 2, "disagree": 0}, "on_each_pair's_order": {"agree": 1, "disagree": 0}, "mean_difference": -0.17, "mean_absolute_difference_as_percent_of_the_mean_size": 8.9, "mean_absolute_difference_in_changes_between_members_as_percent_of_their_mean_size": 11.3}}}, {"quantity": "the lowest unbonded minimum that was found at the opening before any hump of the way through, from above, over the free gas and the empty sheet (negative where it binds), in eV", "methods_and_checks": ["Plane-wave PAW DFT in VASP 6.6.1, on a neutral, free-standing sheet. r²SCAN+rVV10 (in TaS₂ and NbS₂, rev-vdW-DF2) relaxed the minima and paths, which the learned potential PET-MAD-S 1.6 proposed, and the other functionals are single points at its structures. Energies are static, with no zero-point terms. This kind missed four of its five marks against measurements, in r²SCAN+rVV10, one of them only for want of two rates. The barriers out of bilayer silica's cage for Ar, Kr and Xe are 1% under, 11% over and 22% over those that we infer from release temperatures on Ru (Zhong et al., Adv. Funct. Mater. 29, 1806583), so their rise from Ar to Xe is 57% too steep. Ten wells on graphene are 19% deeper in all than values scaled from graphite's, and neon's twice as deep. Three wells' heights are within 4%. Of twelve measured limits on rates through perfect sheets, ten are met, and for two we have no rate. We found no measured barrier for a known vacancy, boundary or hole, so those are unchecked. The search can miss a lower path or minimum. Eight random cases were searched again, harder and from another seed: seven gave the same within 2 meV, and one a top 16% higher. In cells 1.8 times as large, three cases on graphene and h-BN had tops and wells within 7%. The other functionals are at the main one's lattice constant, so part of their spread is strain. In graphene and h-BN, RPBE gains about 0.8 eV for each Å by which the sheet's bonds lengthen in all, which can be most of a low barrier, and rev-vdW-DF2 a third of that. On the chalcogenides that turns the relaxations' noise into up to 0.01 eV, or all of helium's well. "], "members": [{"member": "graphene", "r²SCAN+rVV10": -0.142, "HSE06+D3(BJ)": -0.12, "rev-vdW-DF2": -0.113, "RPBE+D3(0)": -0.114}, {"member": "monolayer h-BN", "r²SCAN+rVV10": -0.11, "HSE06+D3(BJ)": -0.092, "rev-vdW-DF2": -0.096, "RPBE+D3(0)": -0.097}], "agreement": {"margin": 0.02, "all methods": {"on_each_member's_sign": {"agree": 2, "disagree": 0}, "on_each_pair's_order": {"agree": 0, "disagree": 0, "too_close_to_tell": 1}}, "HSE06+D3(BJ) against r²SCAN+rVV10": {"on_each_member's_sign": {"agree": 2, "disagree": 0}, "on_each_pair's_order": {"agree": 1, "disagree": 0}, "mean_difference": 0.02, "mean_absolute_difference_as_percent_of_the_mean_size": 15.9, "mean_absolute_difference_in_changes_between_members_as_percent_of_their_mean_size": 12.5}, "rev-vdW-DF2 against r²SCAN+rVV10": {"on_each_member's_sign": {"agree": 2, "disagree": 0}, "on_each_pair's_order": {"agree": 0, "disagree": 0, "too_close_to_tell": 1}, "mean_difference": 0.0215, "mean_absolute_difference_as_percent_of_the_mean_size": 17.1, "mean_absolute_difference_in_changes_between_members_as_percent_of_their_mean_size": 46.9}, "RPBE+D3(0) against r²SCAN+rVV10": {"on_each_member's_sign": {"agree": 2, "disagree": 0}, "on_each_pair's_order": {"agree": 0, "disagree": 0, "too_close_to_tell": 1}, "mean_difference": 0.0205, "mean_absolute_difference_as_percent_of_the_mean_size": 16.3, "mean_absolute_difference_in_changes_between_members_as_percent_of_their_mean_size": 46.9}}}]}